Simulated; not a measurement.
{"formula": "Na2Co(SeO4)2·2H2O", "space_group": "P-1", "property": "electric field gradients and quadrupole couplings", "method": {"name": "r²SCAN+U (U = 2.3 eV on Co)", "program": "dft", "known_error": "In our tests on 74 crystals, none a known magnet or with a U, 83 quadrupole couplings lay typically 10% from the measured ones, but small ones can be far off, and in four salts with nearly degenerate d orbitals Fe's Mössbauer splittings were mostly 1.6 to 3 times too large."}, "notes": ["The gradients are for atoms at rest. Vzz is the tensor's principal value of largest size. A coupling is the size of eQVzz/h, for the isotope's tabulated quadrupole moment Q (Stone, IAEA, INDC(NDS)-0833, 2021). A site's number counts its element's sites in the structure's order.", "The gradients are those of the magnetic state, whose order, uneven filling of the orbitals or slight distortion can give a site a gradient or an asymmetry that the structure's symmetry forbids. Where it makes a site's atoms differ, the largest is given. An NQR line leaves out the hyperfine field of that order, which would split it.", "Our tests had no ²H. Where water or a CH₃, NH₃ or NH₄ group turns, a measured coupling is an average, and can be far smaller.", "The remaining notes are on the crystal's structure and ground state.", "In our tests on oxides, the gap in r²SCAN with a U missed measured ones by 0.5 eV on average, and was about as often too wide as too narrow.", "r²SCAN+U can choose the wrong magnetic order, or give one to a crystal that really has none."], "caution": "The crystal's structure or ground state is in some doubt; see the notes after the results.", "structure": {"cell": {"a": 5.526, "b": 5.939, "c": 7.172, "alpha": 108.56, "beta": 98.63, "gamma": 107.51}, "sites": [["Na", "2i", 0.3442, 0.7186, 0.2504], ["Co", "1a", 0, 0, 0], ["H", "2i", 0.0807, 0.1554, 0.7012], ["H", "2i", 0.14, 0.1218, 0.3905], ["Se", "2i", 0.3289, 0.6663, 0.7601], ["O", "2i", 0.0695, 0.9584, 0.2721], ["O", "2i", 0.0787, 0.6626, 0.8647], ["O", "2i", 0.2843, 0.3656, 0.6281], ["O", "2i", 0.3509, 0.8314, 0.6167], ["O", "2i", 0.4023, 0.228, 0.0489]], "relaxed_in": "r²SCAN+U (U = 2.3 eV on Co)", "starting_structure": "a measured one from the Crystallography Open Database"}, "values": {"sites": {"Na": {"Vzz_1e21_V_per_m2": -0.88, "asymmetry": 0.61, "Vzz_axis": "towards a neighbouring O", "isotope": "23Na", "quadrupole_coupling_size_MHz": 2.22, "highest_NQR_line_MHz": 1.18}, "Co": {"Vzz_1e21_V_per_m2": 10.0, "asymmetry": 0.78, "isotope": "59Co", "quadrupole_coupling_size_MHz": 102, "highest_NQR_line_MHz": 20.4}, "H1": {"Vzz_1e21_V_per_m2": 3.1, "asymmetry": 0.15, "isotope": "2H", "quadrupole_coupling_size_MHz": 0.214, "highest_NQR_line_MHz": 0.169}, "H2": {"Vzz_1e21_V_per_m2": 3.33, "asymmetry": 0.13, "isotope": "2H", "quadrupole_coupling_size_MHz": 0.23, "highest_NQR_line_MHz": 0.18}, "Se": {"Vzz_1e21_V_per_m2": -3.08, "asymmetry": 0.25}, "O1": {"Vzz_1e21_V_per_m2": -12.6, "asymmetry": 0.72, "isotope": "17O", "quadrupole_coupling_size_MHz": 7.82, "highest_NQR_line_MHz": 2.17}, "O2": {"Vzz_1e21_V_per_m2": 17.1, "asymmetry": 0.13, "isotope": "17O", "quadrupole_coupling_size_MHz": 10.6, "highest_NQR_line_MHz": 3.17}, "O3": {"Vzz_1e21_V_per_m2": 17.0, "asymmetry": 0.07, "isotope": "17O", "quadrupole_coupling_size_MHz": 10.5, "highest_NQR_line_MHz": 3.16}, "O4": {"Vzz_1e21_V_per_m2": 18.1, "asymmetry": 0.06, "isotope": "17O", "quadrupole_coupling_size_MHz": 11.2, "highest_NQR_line_MHz": 3.36}, "O5": {"Vzz_1e21_V_per_m2": 17.3, "asymmetry": 0.16, "isotope": "17O", "quadrupole_coupling_size_MHz": 10.7, "highest_NQR_line_MHz": 3.19}}}, "ground_state": {"method": "r²SCAN+U", "program": "dft", "energy_above_hull_meV_per_atom": 0, "magnetic_order": "antiferromagnetic"}, "notes_on_the_results": {"notes": ["The remaining notes are on the crystal's structure and ground state.", "The electrons with a U may settle in several states, and this is the lowest that a search found in this cell."]}, "run_times": {"this_property": ["r²SCAN+U single point with electric field gradients (38 atoms, 120 k-points, spin-polarised): 90 s on 16 vCPUs (AMD EPYC)."]}}